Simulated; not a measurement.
{"step": "CHCCH* → CHC* + CH*", "face": "IrSi(011)", "about": "Part of a network of reactions for the thermal atomic layer deposition of IrSi on itself. The slab was cut from the crystal at rev-vdW-DF2's lattice (a = 5.556, b = 3.295, c = 6.265 Å), and is 7.4 Å thick, with its lowest 50% of atoms held and Si outermost. In rev-vdW-DF2 it had the lowest surface energy, by only 1 to 3%, of 38 endings of 9 low-index faces that aren't polar, each in its smallest cell, at chemical potentials midway between those of the film's equilibria with its two neighbouring solids. In rev-vdW-DF2's tests of this slab with Cl, CO and an adatom, a finer k-mesh than the energies' moved an energy of adsorption by up to 0.03 eV (1.6%), and more held layers by 0.07 eV (4.1%), where the percentages are of those energies' mean size.", "method": "Plane-wave PAW DFT in our DFT code. rev-vdW-DF2 made the structures and vibrations, from starts that learned potentials proposed, and r²SCAN+rVV10, optB88-vdW and RPBE are single points on those structures. optB88-vdW is close kin to rev-vdW-DF2, so their agreement shows little, and RPBE has no dispersion, so it binds large fragments too weakly. A star marks what is adsorbed. Each fragment is alone in its cell on a clean face, where a film that grows is crowded and rough. Energies are electronic, with no zero-point energy unless they say so. The slab is Ir48Si48, with its lowest 48 atoms held, in a cell of 1.57 nm² by 22.5 Å, with a dipole correction. Its k-mesh is 2×2 shifted for structures and 2×2 shifted for energies, which are extrapolated from a Gaussian smearing of 0.2 eV. Each energy had a search for lower electronic states. rev-vdW-DF2's also tested for a magnet, and the other methods have spin only where it found one. Wavenumbers are with the slab held still, so by the reduced mass the stretch of a bond to one of its atoms is too low, by up to about half where that atom is much the lighter. Reactants and products are each at their lowest found, and apart, from runs that aren't among those timed here. Atoms count as bonded within 1.22 times the sum of their covalent radii plus 0.1 Å, and hollows of different stacking aren't told apart.", "search": "The learned potential PET-MAD began 18 scans and 40 guesses with the bonds half made, and refined the lowest, which it also tried at 24 other places. Another learned potential climbed from 32 copies of the lowest tops. DFT tried 2 of the lowest paths, and a lower one may exist. Moves between sites and conformers are taken to be faster than the step. One calculator jumped between all these structures, which is the likely cause of any warning on its trajectory's energy.", "known_errors": ["Against 15 barriers of small molecules on Ru, Rh, Ir and NiAl, derived from measurements (three are those of functionals that match molecular beams, one of them RPBE), the mean absolute error was 0.41 eV (46% of the mean size) in rev-vdW-DF2, 0.50 (55%) in r²SCAN+rVV10, 0.35 (39%) in optB88-vdW and 0.16 (18%) in RPBE. On average rev-vdW-DF2 put the 7 from the gas 0.56 eV (77%) too low, the 5 splittings on the surface 0.29 eV (31%) too low and the 3 recombinations 0.28 eV (22%) too high. In rev-vdW-DF2, 29 differences between them of over 0.2 eV (0.87 on average) were 58% off, and 86% had the right sign. So rev-vdW-DF2 missed our pass mark (0.2 eV and 25%, with differences under 50% off and 85% right in sign). RPBE met it. Trends between faces are barely tested. No measured case had a halogen, a precursor or a large ligand, or was on Mo or a silicide.", "A random 162 steps were searched again on PET-MAD alone, about three times as hard and from another seed. In rev-vdW-DF2 its top was over 0.1 eV lower (about 14% of a typical barrier) in 24, and that much higher in 11. Only 10 of the lower ones were converged saddles that lead to the products, and those were at most 0.5 eV lower.", "As a test of the program alone, VASP made r²SCAN+rVV10 single points on the same structures for 1099 steps of smaller fragments without spin. Its barriers differed from our DFT code's by a mean 0.004 eV (0.6% of their mean size), and by at most 0.03."], "outcome": "The top is a saddle that was converged on DFT's forces, with a negative curvature along its mode. DFT relaxations from its two sides gave the structures before and after it. Those could stop at 0.05 eV/Å, so either may be a shelf and no true minimum.", "top_above_the_reactants_eV": {"rev-vdW-DF2": 1.97, "r²SCAN+rVV10": 1.92, "optB88-vdW": 1.96, "RPBE": 1.92, "range": "0.05 eV, 3% of their mean size (0.05 eV without RPBE)"}, "reaction_energy_eV": {"rev-vdW-DF2": 0.93, "r²SCAN+rVV10": 0.77, "optB88-vdW": 0.94, "RPBE": 0.95, "range": "0.18 eV, 20% of their mean size (0.17 eV without RPBE)", "signs": "agree"}, "rates": {"about": "By transition-state theory, at kT/h over the highest in free energy of the top and the two sides, with no tunnelling, diffusion or count of equivalent paths. Where two fragments meet, a constant is per site, and is to be multiplied by both coverages. The adsorbate's atoms vibrate harmonically on a rigid slab, with imaginary modes and those under 50 cm⁻¹ raised to that, which understates the entropy of what is loosely bound.", "°C": [200, 300, 400], "forward": {"rev-vdW-DF2_zero_point_change_to_the_top_eV": -0.08, "rev-vdW-DF2_prefactor_over_the_top_at_300_°C_per_s": "2.0e+13", "log10_rate_constant_per_s": {"rev-vdW-DF2": [-6.9, -3.3, -0.8], "r²SCAN+rVV10": [-6.4, -2.9, -0.4], "optB88-vdW": [-6.8, -3.2, -0.7], "RPBE": [-6.3, -2.8, -0.3], "range": [0.6, 0.5, 0.5], "range_without_RPBE": [0.5, 0.4, 0.4]}}, "backward": {"rev-vdW-DF2_zero_point_change_to_the_top_eV": -0.05, "rev-vdW-DF2_prefactor_over_the_top_at_300_°C_per_s": "1.8e+13", "log10_rate_constant_per_s": {"rev-vdW-DF2": [2.6, 4.5, 5.9], "r²SCAN+rVV10": [1.5, 3.6, 5.1], "optB88-vdW": [2.9, 4.7, 6.1], "RPBE": [3.4, 5.2, 6.5], "range": [1.9, 1.6, 1.4], "range_without_RPBE": [1.4, 1.1, 1.0]}}}, "in_rev-vdW-DF2": {"apart": {"CHCCH*": "C to 1 Ir and 1 Si (×2); C to 2 Ir", "CH*": "C to 2 Ir and 1 Si", "CHC*": "C to 2 Ir and 1 Si; C to 1 Ir and 1 Si"}, "along_the_path": {"before": {"eV_against_the_top_on_the_structures_mesh": -1.44, "parting_C1–C3_Å": 1.38, "bonded": "C to 1 Ir and 1 Si (×2); C to 1 Si"}, "top": {"eV_against_the_top_on_the_structures_mesh": 0.0, "parting_C1–C3_Å": 2.02, "bonded": "C to 2 Ir and 1 Si; C to 1 Ir and 1 Si; C to 1 Si"}, "after": {"eV_against_the_top_on_the_structures_mesh": -0.44, "parting_C1–C3_Å": 2.7, "bonded": "C to 2 Ir and 1 Si; C to 1 Ir and 1 Si; C to 1 Si"}}, "at_the_top": {"bonds_to_the_slab_Å": {"C1–Si(s)": [1.83], "C1–Ir(s)": [2.21, 2.27], "C3–Ir(s)": [1.93], "C3–Si(s)": [2.26], "C4–Si(s)": [1.93]}, "own_bonds_Å": {"C1–H2": 1.09, "C3–C4": 1.31, "C4–H5": 1.09}, "bader_charge_e": -1.62, "bader_charges_e": {"C1": -0.93, "H2": 0.1, "C3": -0.28, "C4": -0.62, "H5": 0.11}, "work_function_eV": {"clean": 4.95, "with_it": 4.69}, "d_band_centre_of_the_bonded_atoms_when_clean_eV": -2.11, "largest_move_of_a_slab_atom_Å": 0.43, "wavenumbers_cm-1": "463i 182 291 354 422 482 559 574 622 730 848 900 1540 3081 3155", "structure_Å": "C1 0.00 0.00 0.92; H2 -0.61 0.05 1.83; C3 0.72 1.88 1.16; C4 1.64 2.49 1.87; H5 1.85 2.69 2.91; Ir(s) -0.99 -1.00 -0.78; Ir(s) 0.45 1.51 -0.72; Si(s) 1.53 -0.79 0.29; Si(s) 2.60 2.69 0.21"}}, "run_times": ["a search for a fragment's poses with the learned potential PET-MAD (101 atoms): 479 s on 16 vCPUs (Intel Xeon).", "a search for a step's saddles with the learned potential PET-MAD (101 atoms): 993 s on 16 vCPUs (AMD EPYC).", "rev-vdW-DF2 search for a saddle and its ends in our DFT code, with the learned potential PET-MAD choosing the steps (101 atoms): 1,176 s on 16 vCPUs (Intel Xeon).", "rev-vdW-DF2 relaxation of a slab in our DFT code (96 atoms): 55 s on 16 vCPUs (AMD EPYC).", "rev-vdW-DF2 single point on a slab in our DFT code, with a search for lower electronic states, 3 runs (96 to 101 atoms): 24 to 319 s each on 16 vCPUs (AMD EPYC, Intel Xeon).", "r²SCAN+rVV10 single point on a slab in our DFT code, with a search for lower electronic states, 2 runs (96 to 101 atoms): 126 to 153 s each on 16 vCPUs (AMD EPYC).", "optB88-vdW single point on a slab in our DFT code, with a search for lower electronic states, 2 runs (96 to 101 atoms): 24 to 43 s each on 16 vCPUs (AMD EPYC).", "RPBE single point on a slab in our DFT code, with a search for lower electronic states, 2 runs (96 to 101 atoms): 22 to 40 s each on 16 vCPUs (AMD EPYC).", "searches for saddles and their ends with a learned potential, and not DFT (101 atoms): 6 s on one shared H100.", "rev-vdW-DF2 force constants of an adsorbate by finite differences in our DFT code (101 atoms): 627 s on 16 vCPUs (AMD EPYC)."]}